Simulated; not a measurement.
{"series": "on hydroxylated α-Al₂O₃(0001), with 15.3 bridging OH per nm²: first a precursor of Al binds at O–H and loses Me as CH₄; and in this step N₂O puts one oxygen into the grafted atom's bond to Me", "what_changes": "the rest of the precursor", "about": "These values are gathered from the members' own records, and the series may have further members that aren't given here. A pair of members is compared in the methods that have both. The methods disagree on it if two put it in opposite orders, each by more than any stated margin, and it's otherwise too close to tell if one is within that margin. Signs are counted likewise. A percentage is null where the mean size is within the margin. Agreement between methods doesn't show that they're right.", "quantities": [{"quantity": "the barrier from the lowest earlier minimum on the surface to the saddle, in eV", "methods_and_checks": ["Plane-wave PAW DFT on slabs in VASP 6.6.1, with no zero-point terms. A learned potential proposed the structures, r²SCAN+rVV10 converged them, and any other method is a single point on those. This sort of step hasn't been checked against measurements. Where 17 of our saddles' energies from the gas were set against experiments, mostly for small molecules on silicon and metals, r²SCAN+rVV10 was off by 0.38 eV on average (70% of their mean size), and too low in 16. On the same structures the error was 0.30 eV (55%) in rev-vdW-DF2, 0.28 eV (51%) in RPBE. These checks, and any counts of repeated searches, are from calculations in our DFT code, another code. On our DFT code's structures for 81 cases, VASP's barriers and energies differed from that code's by a mean 0.016 eV in r²SCAN+rVV10 (1.4% of their mean size), by 0.009 eV or less in HSE06-D3(BJ) and RPBE (under 1%), and by 0.031 eV in rev-vdW-DF2 (3%). In the 38 quickest of 64 cases that were repeated whole, r²SCAN+rVV10's values differed by a median 0.013 eV (1%). But three of those searches ended with another path or site, and had values up to fourfold, or 1.5 eV, apart. RPBE has no dispersion term, so can put a state that dispersion binds, as it does a large adsorbed molecule, far too high. The methods' agreement is therefore also counted without it."], "members": [{"member": "AlMe₂(OiPr) monomer", "r²SCAN+rVV10": 1.42, "HSE06-D3(BJ)": 1.85, "rev-vdW-DF2": 1.32, "RPBE": 1.67}, {"member": "AlMe₂Cl monomer", "r²SCAN+rVV10": 1.61, "HSE06-D3(BJ)": 2.0, "rev-vdW-DF2": 1.48, "RPBE": 1.81}], "agreement": {"margin": 0.03, "all methods but RPBE": {"on_each_member's_sign": {"agree": 2, "disagree": 0}, "on_each_pair's_order": {"agree": 1, "disagree": 0}}, "all methods": {"on_each_member's_sign": {"agree": 2, "disagree": 0}, "on_each_pair's_order": {"agree": 1, "disagree": 0}}, "HSE06-D3(BJ) against r²SCAN+rVV10": {"on_each_member's_sign": {"agree": 2, "disagree": 0}, "on_each_pair's_order": {"agree": 1, "disagree": 0}, "mean_difference": 0.41, "mean_absolute_difference_as_percent_of_the_mean_size": 27.1, "mean_absolute_difference_in_changes_between_members_as_percent_of_their_mean_size": 21.1}, "rev-vdW-DF2 against r²SCAN+rVV10": {"on_each_member's_sign": {"agree": 2, "disagree": 0}, "on_each_pair's_order": {"agree": 1, "disagree": 0}, "mean_difference": -0.115, "mean_absolute_difference_as_percent_of_the_mean_size": 7.6, "mean_absolute_difference_in_changes_between_members_as_percent_of_their_mean_size": 15.8}, "RPBE against r²SCAN+rVV10": {"on_each_member's_sign": {"agree": 2, "disagree": 0}, "on_each_pair's_order": {"agree": 1, "disagree": 0}, "mean_difference": 0.225, "mean_absolute_difference_as_percent_of_the_mean_size": 14.9, "mean_absolute_difference_in_changes_between_members_as_percent_of_their_mean_size": 26.3}}}, {"quantity": "the largest rise on the whole way from the reactants to the products, any desorption included, in eV", "methods_and_checks": ["Plane-wave PAW DFT on slabs in VASP 6.6.1, with no zero-point terms. A learned potential proposed the structures, r²SCAN+rVV10 converged them, and any other method is a single point on those. This sort of step hasn't been checked against measurements. Where 17 of our saddles' energies from the gas were set against experiments, mostly for small molecules on silicon and metals, r²SCAN+rVV10 was off by 0.38 eV on average (70% of their mean size), and too low in 16. On the same structures the error was 0.30 eV (55%) in rev-vdW-DF2, 0.28 eV (51%) in RPBE. These checks, and any counts of repeated searches, are from calculations in our DFT code, another code. On our DFT code's structures for 81 cases, VASP's barriers and energies differed from that code's by a mean 0.016 eV in r²SCAN+rVV10 (1.4% of their mean size), by 0.009 eV or less in HSE06-D3(BJ) and RPBE (under 1%), and by 0.031 eV in rev-vdW-DF2 (3%). In the 38 quickest of 64 cases that were repeated whole, r²SCAN+rVV10's values differed by a median 0.013 eV (1%). But three of those searches ended with another path or site, and had values up to fourfold, or 1.5 eV, apart. RPBE has no dispersion term, so can put a state that dispersion binds, as it does a large adsorbed molecule, far too high. The methods' agreement is therefore also counted without it."], "members": [{"member": "AlMe₂(OiPr) monomer", "r²SCAN+rVV10": 1.42, "HSE06-D3(BJ)": 1.85, "rev-vdW-DF2": 1.32, "RPBE": 1.77}, {"member": "AlMe₂Cl monomer", "r²SCAN+rVV10": 1.61, "HSE06-D3(BJ)": 2.0, "rev-vdW-DF2": 1.48, "RPBE": 1.89}], "agreement": {"margin": 0.03, "all methods but RPBE": {"on_each_member's_sign": {"agree": 2, "disagree": 0}, "on_each_pair's_order": {"agree": 1, "disagree": 0}}, "all methods": {"on_each_member's_sign": {"agree": 2, "disagree": 0}, "on_each_pair's_order": {"agree": 1, "disagree": 0}}, "HSE06-D3(BJ) against r²SCAN+rVV10": {"on_each_member's_sign": {"agree": 2, "disagree": 0}, "on_each_pair's_order": {"agree": 1, "disagree": 0}, "mean_difference": 0.41, "mean_absolute_difference_as_percent_of_the_mean_size": 27.1, "mean_absolute_difference_in_changes_between_members_as_percent_of_their_mean_size": 21.1}, "rev-vdW-DF2 against r²SCAN+rVV10": {"on_each_member's_sign": {"agree": 2, "disagree": 0}, "on_each_pair's_order": {"agree": 1, "disagree": 0}, "mean_difference": -0.115, "mean_absolute_difference_as_percent_of_the_mean_size": 7.6, "mean_absolute_difference_in_changes_between_members_as_percent_of_their_mean_size": 15.8}, "RPBE against r²SCAN+rVV10": {"on_each_member's_sign": {"agree": 2, "disagree": 0}, "on_each_pair's_order": {"agree": 1, "disagree": 0}, "mean_difference": 0.315, "mean_absolute_difference_as_percent_of_the_mean_size": 20.8, "mean_absolute_difference_in_changes_between_members_as_percent_of_their_mean_size": 36.8}}}, {"quantity": "the saddle's energy from the gas, in eV", "methods_and_checks": ["Plane-wave PAW DFT on slabs in VASP 6.6.1, with no zero-point terms. A learned potential proposed the structures, r²SCAN+rVV10 converged them, and any other method is a single point on those. This sort of step hasn't been checked against measurements. Where 17 of our saddles' energies from the gas were set against experiments, mostly for small molecules on silicon and metals, r²SCAN+rVV10 was off by 0.38 eV on average (70% of their mean size), and too low in 16. On the same structures the error was 0.30 eV (55%) in rev-vdW-DF2, 0.28 eV (51%) in RPBE. These checks, and any counts of repeated searches, are from calculations in our DFT code, another code. On our DFT code's structures for 81 cases, VASP's barriers and energies differed from that code's by a mean 0.016 eV in r²SCAN+rVV10 (1.4% of their mean size), by 0.009 eV or less in HSE06-D3(BJ) and RPBE (under 1%), and by 0.031 eV in rev-vdW-DF2 (3%). In the 38 quickest of 64 cases that were repeated whole, r²SCAN+rVV10's values differed by a median 0.013 eV (1%). But three of those searches ended with another path or site, and had values up to fourfold, or 1.5 eV, apart. RPBE has no dispersion term, so can put a state that dispersion binds, as it does a large adsorbed molecule, far too high. The methods' agreement is therefore also counted without it."], "members": [{"member": "AlMe₂(OiPr) monomer", "r²SCAN+rVV10": 1.03, "HSE06-D3(BJ)": 1.47, "rev-vdW-DF2": 0.98, "RPBE": 1.77}, {"member": "AlMe₂Cl monomer", "r²SCAN+rVV10": 1.23, "HSE06-D3(BJ)": 1.64, "rev-vdW-DF2": 1.15, "RPBE": 1.89}], "agreement": {"margin": 0.03, "all methods but RPBE": {"on_each_member's_sign": {"agree": 2, "disagree": 0}, "on_each_pair's_order": {"agree": 1, "disagree": 0}}, "all methods": {"on_each_member's_sign": {"agree": 2, "disagree": 0}, "on_each_pair's_order": {"agree": 1, "disagree": 0}}, "HSE06-D3(BJ) against r²SCAN+rVV10": {"on_each_member's_sign": {"agree": 2, "disagree": 0}, "on_each_pair's_order": {"agree": 1, "disagree": 0}, "mean_difference": 0.425, "mean_absolute_difference_as_percent_of_the_mean_size": 37.6, "mean_absolute_difference_in_changes_between_members_as_percent_of_their_mean_size": 15.0}, "rev-vdW-DF2 against r²SCAN+rVV10": {"on_each_member's_sign": {"agree": 2, "disagree": 0}, "on_each_pair's_order": {"agree": 1, "disagree": 0}, "mean_difference": -0.065, "mean_absolute_difference_as_percent_of_the_mean_size": 5.8, "mean_absolute_difference_in_changes_between_members_as_percent_of_their_mean_size": 15.0}, "RPBE against r²SCAN+rVV10": {"on_each_member's_sign": {"agree": 2, "disagree": 0}, "on_each_pair's_order": {"agree": 1, "disagree": 0}, "mean_difference": 0.7, "mean_absolute_difference_as_percent_of_the_mean_size": 61.9, "mean_absolute_difference_in_changes_between_members_as_percent_of_their_mean_size": 40.0}}}, {"quantity": "the adsorption energy, in eV", "methods_and_checks": ["Plane-wave PAW DFT on slabs in VASP 6.6.1, with no zero-point terms. A learned potential proposed the structures, r²SCAN+rVV10 converged them, and any other method is a single point on those. This sort of step hasn't been checked against measurements. Where 17 of our saddles' energies from the gas were set against experiments, mostly for small molecules on silicon and metals, r²SCAN+rVV10 was off by 0.38 eV on average (70% of their mean size), and too low in 16. On the same structures the error was 0.30 eV (55%) in rev-vdW-DF2, 0.28 eV (51%) in RPBE. These checks, and any counts of repeated searches, are from calculations in our DFT code, another code. On our DFT code's structures for 81 cases, VASP's barriers and energies differed from that code's by a mean 0.016 eV in r²SCAN+rVV10 (1.4% of their mean size), by 0.009 eV or less in HSE06-D3(BJ) and RPBE (under 1%), and by 0.031 eV in rev-vdW-DF2 (3%). In the 38 quickest of 64 cases that were repeated whole, r²SCAN+rVV10's values differed by a median 0.013 eV (1%). But three of those searches ended with another path or site, and had values up to fourfold, or 1.5 eV, apart. RPBE has no dispersion term, so can put a state that dispersion binds, as it does a large adsorbed molecule, far too high. The methods' agreement is therefore also counted without it."], "members": [{"member": "AlMe₂(OiPr) monomer", "r²SCAN+rVV10": -0.39, "HSE06-D3(BJ)": -0.38, "rev-vdW-DF2": -0.34, "RPBE": 0.1}, {"member": "AlMe₂Cl monomer", "r²SCAN+rVV10": -0.38, "HSE06-D3(BJ)": -0.36, "rev-vdW-DF2": -0.32, "RPBE": 0.08}], "agreement": {"margin": 0.03, "all methods but RPBE": {"on_each_member's_sign": {"agree": 2, "disagree": 0}, "on_each_pair's_order": {"agree": 0, "disagree": 0, "too_close_to_tell": 1}}, "all methods": {"on_each_member's_sign": {"agree": 0, "disagree": 2}, "on_each_pair's_order": {"agree": 0, "disagree": 0, "too_close_to_tell": 1}}, "HSE06-D3(BJ) against r²SCAN+rVV10": {"on_each_member's_sign": {"agree": 2, "disagree": 0}, "on_each_pair's_order": {"agree": 0, "disagree": 0, "too_close_to_tell": 1}, "mean_difference": 0.015, "mean_absolute_difference_as_percent_of_the_mean_size": 3.9, "mean_absolute_difference_in_changes_between_members_as_percent_of_their_mean_size": null}, "rev-vdW-DF2 against r²SCAN+rVV10": {"on_each_member's_sign": {"agree": 2, "disagree": 0}, "on_each_pair's_order": {"agree": 0, "disagree": 0, "too_close_to_tell": 1}, "mean_difference": 0.055, "mean_absolute_difference_as_percent_of_the_mean_size": 14.3, "mean_absolute_difference_in_changes_between_members_as_percent_of_their_mean_size": null}, "RPBE against r²SCAN+rVV10": {"on_each_member's_sign": {"agree": 0, "disagree": 2}, "on_each_pair's_order": {"agree": 0, "disagree": 0, "too_close_to_tell": 1}, "mean_difference": 0.475, "mean_absolute_difference_as_percent_of_the_mean_size": 123.4, "mean_absolute_difference_in_changes_between_members_as_percent_of_their_mean_size": null}}}, {"quantity": "the reaction energy, in eV", "methods_and_checks": ["Plane-wave PAW DFT on slabs in VASP 6.6.1, with no zero-point terms. A learned potential proposed the structures, r²SCAN+rVV10 converged them, and any other method is a single point on those. This sort of step hasn't been checked against measurements. Where 17 of our saddles' energies from the gas were set against experiments, mostly for small molecules on silicon and metals, r²SCAN+rVV10 was off by 0.38 eV on average (70% of their mean size), and too low in 16. On the same structures the error was 0.30 eV (55%) in rev-vdW-DF2, 0.28 eV (51%) in RPBE. These checks, and any counts of repeated searches, are from calculations in our DFT code, another code. On our DFT code's structures for 81 cases, VASP's barriers and energies differed from that code's by a mean 0.016 eV in r²SCAN+rVV10 (1.4% of their mean size), by 0.009 eV or less in HSE06-D3(BJ) and RPBE (under 1%), and by 0.031 eV in rev-vdW-DF2 (3%). In the 38 quickest of 64 cases that were repeated whole, r²SCAN+rVV10's values differed by a median 0.013 eV (1%). But three of those searches ended with another path or site, and had values up to fourfold, or 1.5 eV, apart. RPBE has no dispersion term, so can put a state that dispersion binds, as it does a large adsorbed molecule, far too high. The methods' agreement is therefore also counted without it."], "members": [{"member": "AlMe₂(OiPr) monomer", "r²SCAN+rVV10": -3.24, "HSE06-D3(BJ)": -3.3, "rev-vdW-DF2": -3.05, "RPBE": -2.78}, {"member": "AlMe₂Cl monomer", "r²SCAN+rVV10": -3.48, "HSE06-D3(BJ)": -3.54, "rev-vdW-DF2": -3.31, "RPBE": -3.09}], "agreement": {"margin": 0.03, "all methods but RPBE": {"on_each_member's_sign": {"agree": 2, "disagree": 0}, "on_each_pair's_order": {"agree": 1, "disagree": 0}}, "all methods": {"on_each_member's_sign": {"agree": 2, "disagree": 0}, "on_each_pair's_order": {"agree": 1, "disagree": 0}}, "HSE06-D3(BJ) against r²SCAN+rVV10": {"on_each_member's_sign": {"agree": 2, "disagree": 0}, "on_each_pair's_order": {"agree": 1, "disagree": 0}, "mean_difference": -0.06, "mean_absolute_difference_as_percent_of_the_mean_size": 1.8, "mean_absolute_difference_in_changes_between_members_as_percent_of_their_mean_size": 0.0}, "rev-vdW-DF2 against r²SCAN+rVV10": {"on_each_member's_sign": {"agree": 2, "disagree": 0}, "on_each_pair's_order": {"agree": 1, "disagree": 0}, "mean_difference": 0.18, "mean_absolute_difference_as_percent_of_the_mean_size": 5.4, "mean_absolute_difference_in_changes_between_members_as_percent_of_their_mean_size": 8.3}, "RPBE against r²SCAN+rVV10": {"on_each_member's_sign": {"agree": 2, "disagree": 0}, "on_each_pair's_order": {"agree": 1, "disagree": 0}, "mean_difference": 0.425, "mean_absolute_difference_as_percent_of_the_mean_size": 12.6, "mean_absolute_difference_in_changes_between_members_as_percent_of_their_mean_size": 29.2}}}]}